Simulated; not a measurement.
{"formula": "Y3RhO6", "space_group": "R-3", "property": "infrared spectrum", "method": {"name": "r²SCAN, from the harmonic vibrations at Γ and the Born charges", "program": "dft", "known_error": "In our tests of r²SCAN on 200 measured infrared and Raman lines of 41 crystals, half of the frequencies were within 1.6% and nine in ten within 7%, soft ones worst, but no intensity was compared with a measurement."}, "notes": ["By symmetry, the optical modes are 9Ag + 9Eg, seen in Raman spectra alone; and 10Au + 10Eu, seen in infrared spectra alone.", "Only a few kinds of bond are examined in naming a mode's motion, so it may also stretch others.", "The lines are at their harmonic, transverse frequencies. Stability away from Γ wasn't calculated. Intensities are areas, averaged over directions and for a mole of the formula as it's written. A relative one has the largest as 100, and is null where symmetry forbids the line. Brackets give the direction of the field that is absorbed. Only the main shares of the kinetic energy are given.", "The remaining notes are on the crystal's structure and ground state.", "In our tests on compounds of Rh, Ir, Pd, Pt or Au with oxygen or a halogen, the gap in r²SCAN was typically 30 to 50% narrower than HSE06's, which may itself be too wide."], "caution": "Some of these results are doubtful; see the notes after them.", "structure": {"cell": {"a": 9.46, "c": 10.572}, "sites": [["Y", "18f", 0.0439, 0.2668, 0.1982], ["Rh", "3a", 0, 0, 0], ["Rh", "3b", 0, 0, 0.5], ["O", "18f", 0.0291, 0.1885, 0.885], ["O", "18f", 0.0296, 0.207, 0.4025]], "relaxed_in": "r²SCAN", "starting_structure": "a calculated one from the Alexandria database"}, "values": {"infrared_active_lines": 20, "strongest_line_cm-1": 402, "its_intensity_km_per_mol": 1606, "total_intensity_km_per_mol": 7841, "highest_polar_longitudinal_frequency_cm-1": 644, "lines": [{"frequency_cm-1": 116, "symmetry": "Eu (⊥ c)", "relative_intensity": 0, "raman_active": false, "kinetic_energy": "Y 78%, O 16%"}, {"frequency_cm-1": 123, "symmetry": "Au (∥ c)", "relative_intensity": 1, "raman_active": false, "kinetic_energy": "Y 59%, Rh 24%, O 17%"}, {"frequency_cm-1": 132, "symmetry": "Ag", "relative_intensity": null, "raman_active": true, "kinetic_energy": "Y 91%"}, {"frequency_cm-1": 152, "symmetry": "Eg", "relative_intensity": null, "raman_active": true, "kinetic_energy": "Y 90%"}, {"frequency_cm-1": 165, "symmetry": "Au (∥ c)", "relative_intensity": 3, "raman_active": false, "kinetic_energy": "Y 54%, Rh 30%, O 16%"}, {"frequency_cm-1": 165, "symmetry": "Eu (⊥ c)", "relative_intensity": 0, "raman_active": false, "kinetic_energy": "Rh 47%, Y 39%"}, {"frequency_cm-1": 171, "symmetry": "Ag", "relative_intensity": null, "raman_active": true, "kinetic_energy": "Y 94%"}, {"frequency_cm-1": 194, "symmetry": "Eg", "relative_intensity": null, "raman_active": true, "kinetic_energy": "Y 88%"}, {"frequency_cm-1": 205, "symmetry": "Au (∥ c)", "relative_intensity": 14, "raman_active": false, "kinetic_energy": "Rh 66%, Y 29%"}, {"frequency_cm-1": 224, "symmetry": "Eu (⊥ c)", "relative_intensity": 44, "raman_active": false, "kinetic_energy": "Rh 54%, Y 36%"}, {"frequency_cm-1": 239, "symmetry": "Ag", "relative_intensity": null, "raman_active": true, "kinetic_energy": "Y 86%"}, {"frequency_cm-1": 247, "symmetry": "Eu (⊥ c)", "relative_intensity": 10, "raman_active": false, "kinetic_energy": "Y 64%, Rh 27%"}, {"frequency_cm-1": 257, "symmetry": "Eg", "relative_intensity": null, "raman_active": true, "kinetic_energy": "O 50%, Y 50%"}, {"frequency_cm-1": 259, "symmetry": "Au (∥ c)", "relative_intensity": 5, "raman_active": false, "kinetic_energy": "Y 79%"}, {"frequency_cm-1": 280, "symmetry": "Eg", "relative_intensity": null, "raman_active": true, "kinetic_energy": "Y 59%, O 41%"}, {"frequency_cm-1": 303, "symmetry": "Ag", "relative_intensity": null, "raman_active": true, "kinetic_energy": "O 90%"}, {"frequency_cm-1": 310, "symmetry": "Eu (⊥ c)", "relative_intensity": 2, "raman_active": false, "kinetic_energy": "O 89%"}, {"frequency_cm-1": 347, "symmetry": "Au (∥ c)", "relative_intensity": 8, "raman_active": false, "kinetic_energy": "O 89%"}, {"frequency_cm-1": 356, "symmetry": "Eg", "relative_intensity": null, "raman_active": true, "kinetic_energy": "O 98%"}, {"frequency_cm-1": 361, "symmetry": "Ag", "relative_intensity": null, "raman_active": true, "kinetic_energy": "O 94%"}, {"frequency_cm-1": 363, "symmetry": "Eu (⊥ c)", "relative_intensity": 51, "raman_active": false, "kinetic_energy": "O 88%"}, {"frequency_cm-1": 366, "symmetry": "Au (∥ c)", "relative_intensity": 7, "raman_active": false, "kinetic_energy": "O 82%"}, {"frequency_cm-1": 376, "symmetry": "Ag", "relative_intensity": null, "raman_active": true, "kinetic_energy": "O 93%"}, {"frequency_cm-1": 400, "symmetry": "Eg", "relative_intensity": null, "raman_active": true, "kinetic_energy": "O 95%"}, {"frequency_cm-1": 402, "symmetry": "Eu (⊥ c)", "relative_intensity": 100, "raman_active": false, "kinetic_energy": "O 82%, Rh 15%"}, {"frequency_cm-1": 412, "symmetry": "Au (∥ c)", "relative_intensity": 52, "raman_active": false, "kinetic_energy": "O 86%"}, {"frequency_cm-1": 414, "symmetry": "Ag", "relative_intensity": null, "raman_active": true, "kinetic_energy": "O 98%"}, {"frequency_cm-1": 443, "symmetry": "Au (∥ c)", "relative_intensity": 6, "raman_active": false, "kinetic_energy": "O 97%"}, {"frequency_cm-1": 454, "symmetry": "Eu (⊥ c)", "relative_intensity": 30, "raman_active": false, "kinetic_energy": "O 90%"}, {"frequency_cm-1": 475, "symmetry": "Eg", "relative_intensity": null, "raman_active": true, "kinetic_energy": "O 95%"}, {"frequency_cm-1": 487, "symmetry": "Eu (⊥ c)", "relative_intensity": 82, "raman_active": false, "kinetic_energy": "O 86%", "motion": "stretches Rh–O"}, {"frequency_cm-1": 492, "symmetry": "Au (∥ c)", "relative_intensity": 5, "raman_active": false, "kinetic_energy": "O 85%", "motion": "stretches Rh–O"}, {"frequency_cm-1": 520, "symmetry": "Au (∥ c)", "relative_intensity": 47, "raman_active": false, "kinetic_energy": "O 92%", "motion": "stretches Rh–O"}, {"frequency_cm-1": 543, "symmetry": "Eg", "relative_intensity": null, "raman_active": true, "kinetic_energy": "O 99%", "motion": "stretches Rh–O"}, {"frequency_cm-1": 568, "symmetry": "Eu (⊥ c)", "relative_intensity": 22, "raman_active": false, "kinetic_energy": "O 94%"}, {"frequency_cm-1": 589, "symmetry": "Ag", "relative_intensity": null, "raman_active": true, "kinetic_energy": "O 98%", "motion": "stretches Rh–O"}, {"frequency_cm-1": 594, "symmetry": "Eg", "relative_intensity": null, "raman_active": true, "kinetic_energy": "O 99%", "motion": "stretches Rh–O"}, {"frequency_cm-1": 620, "symmetry": "Ag", "relative_intensity": null, "raman_active": true, "kinetic_energy": "O 99%", "motion": "stretches Rh–O"}]}, "ground_state": {"method": "r²SCAN", "program": "dft", "energy_above_hull_meV_per_atom": 32, "magnetic_order": "none"}, "notes_on_the_results": {"notes": ["The second strongest line, at 487 cm⁻¹, is 82% as strong as the strongest, so a small error could make them change places.", "The Born charges, as means over directions and each element's atoms, are 3.85 for Y, 2.20 for Rh and −2.29 for O. A line's dipole needn't follow from the mean Born charges, since their principal values run from 1.35 to 2.93 for Rh and from −3.21 to −1.48 for O."]}, "run_times": {"this_property": ["r²SCAN DFPT Γ-point phonons, permittivity and Born charges with their ground state (20 atoms, 54 k-points, further k-points of its own for the field's response): 65 s on 16 vCPUs (Intel Xeon)."]}}